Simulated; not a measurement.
{"formula": "NbHTeS", "space_group": "R3m", "property": "band gap", "method": {"name": "HSE06, without phonons or spin–orbit coupling, but for the values that name the coupling", "program": "dft", "known_error": "In our tests on 150 semiconductors to which it gave 1 to 4 eV, HSE06 missed the measured gap by 0.3 eV on average, and was up to about 1 eV too narrow in ionic ones."}, "notes": ["HSE06's band edges were sought on its k-mesh, at points where the ground state's bands lie at or near their edges, and where its own levels pointed to a narrower gap. So a place that symmetry doesn't fix is usually taken from those bands, and is only rough.", "The change that spin–orbit coupling makes to the gap is from HSE06 made self-consistent with it.", "In our tests on 16 gaps under 4 eV, HSE06 with the coupling was 0.2 eV narrower than measured on average, and it can be 1 eV narrower in an ionic crystal.", "Coordinates of k are in the reciprocal axes of the conventional cell."], "structure": {"cell": {"a": 3.462, "c": 20.462}, "sites": [["Nb", "3a", 0, 0, 0], ["H", "3a", 0, 0, 0.3407], ["Te", "3a", 0, 0, 0.7651], ["S", "3a", 0, 0, 0.591]], "relaxed_in": "r²SCAN+rVV10", "starting_structure": "a calculated one from the Alexandria database"}, "values": {"band_gap_eV": 1.64, "gap_type": "indirect", "valence_top_at": "near k = (0.02, 0.07, 1.5)", "conduction_bottom_at": "near k = (0.19, 0.19, 0)", "least_direct_gap_eV": 2.2, "least_direct_gap_at": "near k = (0.17, 0.17, 0)", "band_gap_with_spin_orbit_eV": 1.49, "least_direct_gap_with_spin_orbit_eV": 2.11}, "ground_state": {"method": "r²SCAN+rVV10", "program": "dft", "energy_above_hull_meV_per_atom": 8, "band_gap_eV": 1.27, "band_gap_with_spin_orbit_eV": 1.15, "magnetic_order": "none"}, "run_times": {"this_property": ["HSE06 single point with band energies, 2 runs (4 atoms): 14 s (50 k-points, bands at 4 k-points) and 22 s (256 k-points, bands at 5 k-points) on 16 vCPUs (Intel Xeon).", "HSE06+SOC single point with band energies (4 atoms, 50 k-points, bands at 4 k-points): 58 s on 16 vCPUs (Intel Xeon).", "Together these used 25 vCPU-minutes."]}}